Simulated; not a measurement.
{"formula": "Ag8GeS6", "space_group": "Pmn2_1", "property": "effective masses", "method": {"name": "r²SCAN without spin–orbit coupling or phonons, as the bare bands' conductivity masses, averaged over each edge's carriers at 300 K", "program": "The DFT code and BoltzTraP2 26.3.1"}, "notes": ["A carrier's mass is the harmonic mean over directions.", "The distance to the next band is the least at one k-point, among the states within 0.1 eV of the edge.", "Coordinates of k are in the reciprocal axes of the conventional cell.", "The remaining notes are on the crystal's structure and ground state.", "r²SCAN puts Cu's and Ag's filled d levels too high, so such a compound's gap is typically 0.6 to 1.1 eV too narrow, and can close."], "caution": "Some of these results are doubtful; see the notes after them.", "structure": {"cell": {"a": 7.672, "b": 7.48, "c": 10.54}, "sites": [["Ag", "2a", 0, 0.124, 0], ["Ag", "2a", 0, 0.2122, 0.442], ["Ag", "4b", 0.2018, 0.647, 0.1167], ["Ag", "4b", 0.2041, 0.6059, 0.8279], ["Ag", "4b", 0.2034, 0.0303, 0.2308], ["Ge", "2a", 0, 0.7457, 0.483], ["S", "2a", 0, 0.3038, 0.2122], ["S", "2a", 0, 0.5081, 0.6117], ["S", "2a", 0, 0.7873, 0.9649], ["S", "2a", 0, 0.983, 0.61], ["S", "4b", 0.2402, 0.7452, 0.3646]], "relaxed_in": "r²SCAN", "starting_structure": "a calculated one from the Alexandria database"}, "values": {"electron_mass_mₑ": 0.15, "electron_masses_by_direction_mₑ": {"along b": 0.14, "along c": 0.14, "along a": 0.16}, "electron_density_of_states_mass_mₑ": 0.14, "effective_density_of_conduction_states_at_300_K_per_cm3": 1.3e+18, "conduction_bottom_at": "Γ", "distance_to_the_next_conduction_band_eV": 1.13, "hole_mass_mₑ": 1.8, "hole_masses_by_direction_mₑ": {"along b": 1.4, "along c": 1.5, "along a": 3.0}, "hole_density_of_states_mass_mₑ": 3.1, "effective_density_of_valence_states_at_300_K_per_cm3": 1.4e+20, "valence_top_at": "near k = (0.13, 0.1, 0)", "distance_to_the_next_valence_band_eV": 0.04}, "ground_state": {"method": "r²SCAN", "program": "dft", "energy_above_hull_meV_per_atom": 0, "magnetic_order": "none"}, "notes_on_the_results": {"notes": ["The gap of these bands, 0.60 eV, is well under HSE06's with spin–orbit coupling, 1.14, so a light band's mass is probably too light."], "on_the_method": {"known_error": "These bands' gap is far from HSE06's, which our tests don't cover, and a light band's mass can then be off by a factor of two or more."}}, "run_times": {"this_property": ["r²SCAN single point with band energies, 6 runs (30 atoms, 36 k-points): from 24 s (bands at 26 k-points) to 6.1 min (bands at 320 k-points) on 16 vCPUs (Intel Xeon), summing to 21 min.", "r²SCAN single point with band energies (30 atoms, 36 k-points, bands at 1 k-point): 67 s on 4 vCPUs (Intel Xeon).", "BoltzTraP2, band interpolation and Boltzmann transport (30 atoms, 7 bands, 508 irreducible k-points): 9 s on 4 vCPUs (AMD EPYC).", "Together these used 5.8 vCPU-hours."]}}